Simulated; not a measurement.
{"formula": "TaVPd4", "space_group": "Pmmm", "property": "altermagnetism and spin splitting", "method": {"name": "r²SCAN", "program": "dft", "known_error": "Its classing of a given order agreed with a second analysis for all 137 antiferromagnets in our tests, so it is as sure as the calculated order and structure."}, "notes": ["The values leave out spin–orbit coupling.", "The remaining notes are on the crystal's structure and ground state.", "r²SCAN can give a metal moments that are too large, or that the real one lacks, and can choose the wrong order."], "structure": {"cell": {"a": 2.813, "b": 3.843, "c": 8.344}, "sites": [["Ta", "1a", 0, 0, 0], ["V", "1h", 0.5, 0.5, 0.5], ["Pd", "2q", 0, 0, 0.3381], ["Pd", "2t", 0.5, 0.5, 0.168]], "relaxed_in": "r²SCAN", "starting_structure": "a calculated one from the Open Quantum Materials Database"}, "values": {"is_altermagnet": false, "largest_spin_moment_within_a_sphere_μB": 1.71}, "ground_state": {"method": "r²SCAN", "program": "dft", "energy_above_hull_meV_per_atom": 29, "magnetic_order": "antiferromagnetic"}, "notes_on_the_results": {"notes": ["In the calculated order, spins are opposed in all of the V–V pairs at 2.81 Å and in all at 3.84 Å. The real crystal's pattern can be another.", "It isn't an altermagnet, since a translation takes one spin's atoms to the other's, which makes the two spins' bands the same at every k-point. None of the orders that were searched is one."]}}